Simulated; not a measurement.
{"formula": "LiGa", "space_group": "Fd-3m", "property": "optical response and colour of a metal", "method": {"name": "r²SCAN", "program": "dft", "known_error": "In our tests on 21 metals, its reflectance near 633 nm missed the measured one by 4 percentage points in the median, but by 19 to 28 in copper, TiN and AuAl₂, and in an earlier test by 38 in VN."}, "notes": ["The spectrum is that of independent particles, without local fields or spin–orbit coupling. The free electrons' damping isn't calculated, but taken as 0.1 eV. The transitions between bands are smeared by 0.1 eV, and their lifetimes, which would smooth peaks and dips, are left out.", "A reflectance is a flat surface's at normal incidence, and the colour is that of its mirror reflection in daylight. They and ε are means over polarisations. The film is free-standing and has that mean ε, and the sunlight is AM1.5G. The sphere is far smaller than the wavelength, and a value for a range is a mean over photon energy. The dip is the lowest clear local minimum from 390 to 750 nm, and its place is only rough.", "The lowest plasmon is taken as the first energy at which ε₁ rises through zero with an ε₂ under 2, or under 5 if that zero is sharp. The strongest peak of energy loss can lie far higher. Over 8 eV ε₁ often grazes zero, so the plasmon can be many eV wide, and another zero could have counted. Its energy hasn't been tested against measurement."], "values": {"unscreened_plasma_energy_of_free_electrons_eV": 2.16, "lowest_plasmon_eV": 13.65, "interband_onset_eV": null, "reflectance_percent": {"450 nm": 59, "550 nm": 56, "633 nm": 54, "650 nm": 54}, "permittivity_at_633_nm": {"ε1": 11, "ε2": 27}, "dip_in_reflectance": {"wavelength_nm": 610, "reflectance_percent": 54}, "interband_ε2": {"0.5 eV": 1.6, "0.75 eV": 6.2, "1 eV": 30, "1.25 eV": 38, "1.5 eV": 36, "2 eV": 27, "3 eV": 29, "5 eV": 4.3}, "colour_CIELAB": {"L*": 80, "a*": -1, "b*": -3, "C*": 3}, "sunlight_absorbed_by_an_opaque_piece_percent": 43, "daylight_through_a_10_nm_film_percent": 14, "absorption_of_a_small_sphere_in_water_um2_per_um3": {"400 to 700 nm": 7.9, "700 to 1350 nm": 2.7}, "mean_interband_ε2_from_800_to_2500_nm": 24}, "structure": {"origin_choice": 2, "cell": {"a": 6.171}, "sites": [["Li", "8a", 0.125, 0.125, 0.125], ["Ga", "8b", 0.375, 0.375, 0.375]], "relaxed_in": "r²SCAN", "starting_structure": "a measured one from the Crystallography Open Database"}, "ground_state": {"method": "r²SCAN", "program": "dft", "energy_above_hull_meV_per_atom": 11, "magnetic_order": "none"}, "notes_on_the_results": {"notes": ["The mean ε₁ first rises through zero at 0.39 eV, but with an ε₂ of 12 that is too damped to count as a plasmon. The lowest zero that is sharp, or has little loss, is the plasmon at 13.65 eV.", "Up to 8 eV, the mean ε₂ of the transitions between bands has local peaks of 40 at 1.4 eV and 33 at 2.4 eV. It is already over 1 at 0.3 eV, the lowest energy that is looked at, so no onset is given. A clear window, in which it stays under 1 just above the plasmon, is looked for only where the plasmon lies under 5 eV.", "The absorption of a small sphere of it in water has no strong, clear peak between 0.5 and 5 eV, but rises to 48 μm² per μm³ by 5 eV. The sphere's plasmon needs ε₁ near −3.5 and a small ε₂."]}, "run_times": {"this_property": ["r²SCAN single point with independent-particle optics (4 atoms, 1,024 k-points, 19 empty bands): 17 s on 4 vCPUs (AMD EPYC)."]}}